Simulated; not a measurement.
{"formula": "InNb4Te4Se4", "space_group": "R3m", "property": "magnetic ground state among collinear orders", "method": {"name": "r²SCAN+rVV10", "program": "dft", "known_error": "On insulators without a U in our tests, it told rightly whether a magnet has a net moment or is an antiferromagnet in 124 of 135, missed measured ordered moments by 0.4 μB on average, and gave an order to 9 of 22 that really have none. Its competing phases and elements may have used any of our builds. Put on one zero, their energies agreed within 0.13 meV per atom in nine of ten, but about one magnetic run in fifty ended in another state."}, "notes": ["The moments are spins alone, and a site's is that within a sphere whose radius is about 0.4 of its atom's shortest bond.", "A label such as Nb2 counts that element's sites, in the structure's order.", "The values with spin–orbit coupling rest on a further run, with no atom moved and the spins started along c. All the others leave it out.", "Without a U, the gap in r²SCAN+rVV10 of a compound with moments on an open d shell can be several times too narrow."], "caution": "Some of these results are doubtful; see the notes after them.", "values": {"magnetic_order": "ferromagnetic", "kind_of_order_is_decided_in_this_method": false, "net_moment_μB_per_formula_unit": 1.0, "magnetisation_T": 0.034, "site_moments_μB": {"Nb2": 0.13, "Nb1": 0.3}, "with_spin_orbit": {"sizes_of_spin_moments_μB": {"Nb": {"from": 0.13, "to": 0.3}}, "net_spin_moment_μB_per_formula_unit": 0.99}, "without_it_on_the_same_k_points": {"sizes_of_spin_moments_μB": {"Nb": {"from": 0.13, "to": 0.3}}, "net_spin_moment_μB_per_formula_unit": 1.0}}, "structure": {"cell": {"a": 7.802, "c": 19.55}, "sites": [["In", "3a", 0, 0, 0], ["Nb", "3a", 0, 0, 0.3922], ["Nb", "9b", 0.2074, 0.7926, 0.1954], ["Te", "3a", 0, 0, 0.1372], ["Te", "9b", 0.1847, 0.8153, 0.9468], ["Se", "3a", 0, 0, 0.6261], ["Se", "9b", 0.1685, 0.8315, 0.4497]], "relaxed_in": "r²SCAN+rVV10", "starting_structure": "a calculated one, made by putting other elements into a structure from the Materials Project or the Crystallography Open Database and relaxing it with the learned potential PET-OMat"}, "ground_state": {"method": "r²SCAN+rVV10", "program": "dft", "energy_above_hull_meV_per_atom": 20}, "notes_on_the_results": {"notes": ["By their coarse meshes of k-points, the list's energies can be several meV off.", "The crystal's relaxation began in space group F-43m with 13 atoms in the primitive cell, and didn't keep that symmetry.", "The magnetic order is undecided, since the orders that were compared may have ended in different structures or states. The values are for the one that ends lowest.", "This is the lowest state found from 15 collinear starts. The list's distances and energies, per magnetic atom, are from rougher runs with fewer k-points, on the structure relaxed from parallel spins. With the two compared states relaxed and with the full k-points, the best other state lies 71 meV per magnetic atom higher. The list leaves out further states, from +14.6 up. In the list, the states at −22 and 0 are metals. The atoms that count as magnetic here are 1/4 of the Nb.", "The spins lie far apart for so large a coupling. So the final difference probably comes from a distortion or a state that only one of the orders reached."]}}